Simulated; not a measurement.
{"formula": "SrYCuTeSe2", "space_group": "Cmcm", "property": "relaxed structure and formation energy", "method": {"name": "r²SCAN+rVV10", "program": "dft", "known_error": "On compounds with a large volume per atom in our tests, it missed measured formation enthalpies by 0.06 eV per atom and volumes by 1.7% on average. Its competing phases and elements may have used any of our builds. Put on one zero, their energies agreed within 0.13 meV per atom in nine of ten, but about one magnetic run in fifty ended in another state."}, "notes": ["A learned potential took the relaxation's first steps, and DFT finished it. No distortion of lower symmetry was looked for, except any that an order of spins or orbitals brings, so the crystal may be unstable against one.", "The values with spin–orbit coupling rest on a further run, with no atom moved. All the others leave it out.", "The hull is built from a list of measured and predicted phases of these elements, in the same method. Most of those were relaxed by a learned potential and then loosely by DFT, which in a few left the potential's cell as it was.", "In our tests the cohesive energies of 22 transition metals missed by 0.4 eV per atom on average, and a compound carries its elements' errors in proportion.", "Our list of phases has no other structure of this formula, so none was compared.", "r²SCAN+rVV10 puts Cu's and Ag's filled d levels too high, so such a compound's gap is typically 0.6 to 1.1 eV too narrow, and can close."], "caution": "Some of these results are doubtful; see the notes after them.", "structure": {"cell": {"a": 4.127, "b": 13.916, "c": 11.101}, "sites": [["Sr", "4c", 0, 0.2251, 0.25], ["Y", "4a", 0, 0, 0], ["Cu", "4c", 0, 0.5261, 0.25], ["Te", "4c", 0, 0.9097, 0.25], ["Se", "8f", 0, 0.3689, 0.5724]], "relaxed_in": "r²SCAN+rVV10", "before_relaxation": {"source": "a calculated one from the Open Quantum Materials Database", "space_group": "Cmcm", "cell": {"a": 4.124, "b": 14.264, "c": 11.026}, "sites": [["Sr", "4c", 0, 0.2235, 0.25], ["Y", "4a", 0, 0, 0], ["Cu", "4c", 0, 0.5248, 0.25], ["Te", "4c", 0, 0.9078, 0.25], ["Se", "8f", 0, 0.3699, 0.5716]]}}, "values": {"formation_energy_eV_per_atom": -1.656, "energy_above_hull_meV_per_atom": 31, "cohesive_energy_eV_per_atom": 4.71, "band_gap_eV": 1.08, "gap_is_direct": false, "least_direct_gap_eV": 1.14, "density_g_per_cm3": 5.48, "volume_Å3_per_atom": 26.56, "magnetic_order": "none", "formation_energy_with_spin_orbit_eV_per_atom": -1.652, "band_gap_with_spin_orbit_eV": 0.99, "least_direct_gap_with_spin_orbit_eV": 1.07, "dimensions_of_bonding": 3, "is_polar": false, "nearest_neighbours_Å": {"Cu–Se": 2.45, "Cu–Te": 2.62, "Y–Se": 2.87, "Sr–Se": 3.14}, "neighbours": {"Sr": "4 Se at 3.14 Å and 2 Te at 3.29 Å [SrSe₄Te₂ trigonal prism]", "Y": "4 Se at 2.87 Å and 2 Te at 3.05 Å [YSe₄Te₂ octahedron]", "Cu": "2 Se at 2.45 Å and 2 Te at 2.62 Å [CuSe₂Te₂ tetrahedron, angles 104 to 112°]", "Te": "2 Cu at 2.62 Å (104° apart), 2 Y at 3.05 Å and 2 Sr at 3.29 Å", "Se": "1 Cu at 2.45 Å, 2 Y at 2.87 Å and 2 Sr at 3.14 Å"}, "shortest_distances_of_other_pairs_Å": {"Sr–Cu": 3.45, "Y–Cu": 3.48}, "lowest_mixture_of_other_formulas": [{"formula": "SrY2Se4", "space_group": "Pnma", "share_of_atoms": 0.583, "formation_energy_eV_per_atom": -2.282, "structure_is_from": "the Materials Project"}, {"formula": "Cu7Te4", "space_group": "P-3m1", "share_of_atoms": 0.229, "formation_energy_eV_per_atom": -0.071, "structure_is_from": "OQMD"}, {"formula": "SrTe", "space_group": "Fm-3m", "share_of_atoms": 0.167, "formation_energy_eV_per_atom": -2.04, "structure_is_from": "the Materials Project"}, {"formula": "Cu", "share_of_atoms": 0.021}], "energy_above_that_mixture_meV_per_atom": 31}, "notes_on_the_results": {"notes": ["In a separate calculation of its elastic constants at 0 K, a strain lowered the structure's energy, so it came out mechanically unstable. These values are for it undistorted.", "Through its 2 Te and 4 Se, Sr shares faces with 2 Sr, edges with 2 Y and 3 Cu, and corners with 8 Y and 2 Cu. Through its 2 Te and 4 Se, Y shares edges with 2 Sr, 2 Y and 4 Cu, and corners with 8 Sr and 2 Y (Y–Te–Y 131°). Through its 2 Te and 2 Se, Cu shares edges with 3 Sr and 4 Y, and corners with 2 Sr and 2 Cu (Cu–Te–Cu 104°).", "The formation energy is relative to fcc Sr (ferromagnetic in r²SCAN+rVV10, unlike the real metal; the moments lower that metal by about 8 meV per Sr atom), hcp Y (ferromagnetic in r²SCAN+rVV10, unlike the real metal; the moments lower that metal by about 40 meV per Y atom), fcc Cu, trigonal Te and trigonal Se.", "No moments survive from a start with parallel spins.", "The band gap is indirect, from Γ to the zone-boundary point k = (0, 1, 0). The least direct gap lies at the zone-boundary point k = (0, 1, 0). Here k is in the reciprocal axes of the conventional cell."]}, "run_times": {"relaxation_and_ground_state": ["The learned potential PET-MAD, first guess at the structure, which DFT may not use (12 atoms): 11 s on 4 vCPUs (Intel Xeon).", "r²SCAN+rVV10 single point, 3 runs (12 atoms): from 14 s (24 k-points) to 25 s (40 k-points, spin-polarised) on 4 vCPUs (AMD EPYC), summing to 59 s.", "r²SCAN+rVV10 relaxation (12 atoms, 40 k-points, 6 steps): 9 s on 16 vCPUs (AMD EPYC).", "r²SCAN+rVV10 single point with band energies (12 atoms, 40 k-points, bands at 52 k-points): 12 s on 16 vCPUs (AMD EPYC).", "r²SCAN+rVV10 single point with band energies (12 atoms, 40 k-points, bands at 8 k-points): 14 s on 4 vCPUs (AMD EPYC).", "r²SCAN+rVV10+SOC single point with band energies (12 atoms, 24 k-points, bands at 9 k-points): 17 s on 16 vCPUs (AMD EPYC).", "Together these used 16 vCPU-minutes."]}}